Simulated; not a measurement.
{"formula": "MgZn3O4", "space_group": "Cm", "property": "point defect", "of": {"defect": "O vacancy", "site": ["O", "2a", 0.3064, 0, 0.3042]}, "method": {"name": "DD-RSH-CAM supercell at one k-point, with the atoms held where r²SCAN left them after a search in PBEsol, and corrected for its size", "program": "VASP 6.6.1, with our DFT code for the band gap and the permittivities, and pydefect 0.10.1 for the correction", "known_error": "Seven anion vacancies' levels were 0.2 eV from measured ones on average."}, "notes": ["In our tests on nine oxides of Zn, Cd or main-group metals, DD-RSH-CAM's gap was always wider than the measured one, by 0.7 eV on average. So this gap may be too wide, and levels may lie nearer one edge or both than is given.", "The remaining notes are on the crystal's structure and ground state.", "The gap of an oxide of Zn, Cd, In or tetravalent Sn in r²SCAN is often half the real one."], "caution": "Some of these results are doubtful; see the notes after them.", "structure": {"cell": {"a": 11.784, "b": 3.25, "c": 5.609, "beta": 118.43}, "sites": [["Mg", "2a", 0, 0, 0], ["Zn", "2a", 0.2474, 0, 0.9094], ["Zn", "2a", 0.4985, 0, 0.495], ["Zn", "2a", 0.7481, 0, 0.4147], ["O", "2a", 0.0565, 0, 0.7219], ["O", "2a", 0.3064, 0, 0.3042], ["O", "2a", 0.5571, 0, 0.2204], ["O", "2a", 0.8096, 0, 0.8084]], "relaxed_in": "r²SCAN", "starting_structure": "a calculated one from the Materials Project"}, "values": {"host_band_gap_eV": 4.74, "stable_charges": [2, 0], "further_charges_may_be_stable": true, "transition_levels": [{"charges": "+2/0", "above_valence_band_eV": 3.07, "below_conduction_band_eV": 1.66}]}, "ground_state": {"method": "r²SCAN", "program": "our DFT code", "energy_above_hull_meV_per_atom": 25, "magnetic_order": "none"}, "notes_on_the_results": {"notes": ["Charges from +2 to 0 were calculated, in a supercell of 72 atoms whose images lie 9.8 Å apart. There, at one mean-value k-point, away from Γ, VASP relaxed nine defect structures with PBEsol, and then, with r²SCAN, the best at each charge that the defect held. A relaxation stops, often at its first step in the second functional, once it is predicted to gain under 4 meV more in the first or 8 meV in the second, and that gain is counted. One that runs out of steps may have up to 50 meV left. The size correction (after Kumagai and Oba) uses a static permittivity of 7.6 to 8.6 by axis. Of three sites it is on the one that is lowest at a charge of +2, by 0.35 and 1.14 eV in PBEsol. Its other charges were started only there, and on another site its levels may differ. Of the four sites that O has, only three were calculated.", "VASP then ran DD-RSH-CAM on three of the defect's structures and on the perfect cell, with the atoms held. Those are the states that were stable in r²SCAN or might become so, and the hybrid hasn't tested any other charge. The valence-band top is the perfect cell's highest level, moved by r²SCAN's step from its k-point to the true top, and the gap of 4.7 eV is DD-RSH-CAM's by our DFT code. DD-RSH-CAM's share of exact exchange falls from 100% at short range to 26% at long range, which is the inverse of the crystal's electronic permittivity, and is half way between at 0.3 Å.", "As the Fermi level rises through the gap, the defect's charge goes from +2 to 0. (+2/0) lies 3.07 eV above the valence-band top and 1.66 eV below the conduction-band bottom. It takes more than one electron at once, but there the charge +1 lies 0.07 eV higher, so near that a negative U isn't shown. No negative state was found to be stable in the gap.", "Counting from the valence-band top, the study from r²SCAN's energies, in HSE06's gap of 3.1 eV, has (+2/0) at 1.72 eV. That puts (+2/0) 1.35 eV below HSE06's conduction-band bottom.", "At a charge of +2, its 4 nearest Zn (at first 1.98 Å away) move about 0.4 Å outwards. At a charge of 0, its 4 nearest Zn (at first 1.98 Å away) move about 0.25 Å inwards.", "No run was made at a negative charge, since the search stops where PBEsol shows no level of the defect's own for more electrons, so such a state isn't ruled out."]}, "run_times": {"this_property": ["Our DFT code, r²SCAN DFPT permittivity and Born charges with their ground state (8 atoms, 160 k-points, further k-points of its own for the field's response): 32 s on 16 vCPUs (AMD EPYC).", "Our DFT code, RPA@r²SCAN dielectric matrix at one q-point with its ground state (8 atoms, 6 k-points, 848 empty bands, 150 eV screening cutoff): 21 s on 4 vCPUs (AMD EPYC).", "Our DFT code, DD-RSH-CAM single point (8 atoms, 108 k-points): 32 s on 16 vCPUs (AMD EPYC).", "Our DFT code, DD-RSH-CAM's screened stand-in single point with band energies (8 atoms, 108 k-points, bands at 1 k-point): 34 s on 16 vCPUs (AMD EPYC).", "Our DFT code, r²SCAN single point (8 atoms, 96 k-points): 5 s on 4 vCPUs (AMD EPYC 9R45).", "Our DFT code, HSE06 single point with band energies (8 atoms, 108 k-points, bands at 1 k-point): 26 s on 16 vCPUs (AMD EPYC).", "Our DFT code, r²SCAN single point with band energies (8 atoms, 225 k-points, bands at 4 k-points): 7 s on 4 vCPUs (Intel Xeon 6975P-C).", "Our DFT code, r²SCAN DFPT Γ-point phonons, permittivity and Born charges with their ground state (8 atoms, 160 k-points, further k-points of its own for the field's response): 1.8 min on 4 vCPUs (AMD EPYC 9R45).", "pydefect, finite-size charge corrections, 10 runs: 2 to 3 s each on 4 vCPUs, summing to 21 s.", "Its runs, timed or not, include those on the perfect crystal, and the semilocal search for the defect's structures."]}}